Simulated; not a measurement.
{"formula": "KCdIrCl6", "space_group": "P312", "property": "band gap", "method": {"name": "HSE06, without phonons or spin–orbit coupling, but for the values that name the coupling", "program": "dft", "known_error": "We have no test on such crystals, and in our tests on nine compounds of Pd, Pt or Ir without moments, none an oxide, fluoride or chloride, HSE06 missed the measured gap by 0.3 eV on average, either way."}, "notes": ["If this gap lies between the filled and the empty d levels of Ir, excitations within that shell can absorb light far below it.", "HSE06's band edges were sought on its k-mesh, at points where the ground state's bands lie at or near their edges, and where its own levels pointed to a narrower gap. So a place that symmetry doesn't fix is usually taken from those bands, and is only rough.", "The change that spin–orbit coupling makes to the gap is from HSE06 made self-consistent with it.", "Coordinates of k are in the reciprocal axes of the conventional cell."], "values": {"band_gap_eV": 3.77, "gap_type": "indirect, but nearly direct", "valence_top_at": "L", "conduction_bottom_at": "near k = (0.64, −0.32, 0.31)", "least_direct_gap_eV": 3.8, "least_direct_gap_at": "L", "band_gap_with_spin_orbit_eV": 3.62, "gap_type_with_spin_orbit": "direct, or nearly so", "least_direct_gap_with_spin_orbit_eV": 3.62}, "structure": {"cell": {"a": 6.499, "c": 6.654}, "sites": [["K", "1a", 0, 0, 0], ["Cd", "1d", "1/3", "2/3", 0.5], ["Ir", "1f", "2/3", "1/3", 0.5], ["Cl", "6l", 0.3794, 0.0325, 0.7057]], "relaxed_in": "r²SCAN+rVV10", "starting_structure": "a calculated one from the Alexandria database"}, "ground_state": {"method": "r²SCAN+rVV10", "program": "dft", "energy_above_hull_meV_per_atom": 29, "band_gap_eV": 2.55, "band_gap_with_spin_orbit_eV": 2.38, "magnetic_order": "none"}, "run_times": {"this_property": ["HSE06 single point with band energies, 2 runs (9 atoms): 14 s (3×3×3 k-mesh, bands at 3 k-points) and 30 s (4×4×4 k-mesh, bands at 2 k-points) on 16 vCPUs (AMD EPYC).", "HSE06+SOC single point with band energies (9 atoms, 3×3×3 k-mesh, bands at 3 k-points): 3.0 min on 16 vCPUs (AMD EPYC).", "Together these used 59 vCPU-minutes."]}}